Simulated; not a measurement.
{"formula": "Sc4CoRh2Au", "space_group": "R-3m", "property": "altermagnetism and spin splitting", "method": {"name": "r²SCAN", "program": "dft", "known_error": "Its classing of a given order agreed with a second analysis for all 137 antiferromagnets in our tests, so it is as sure as the calculated order and structure."}, "notes": ["The values leave out spin–orbit coupling.", "The remaining notes are on the crystal's structure and ground state.", "r²SCAN puts the magnetic metals Cr, Fe and Co too low in energy beside many of their compounds, so one that has been made can seem unstable, most of all where that element is among its competing phases.", "r²SCAN can give a metal moments that are too large, or that the real one lacks, and can choose the wrong order."], "caution": "The crystal's structure or ground state is in some doubt; see the notes after the results.", "values": {"is_altermagnet": false, "largest_spin_moment_within_a_sphere_μB": 1.52}, "structure": {"cell": {"a": 4.597, "c": 22.47}, "sites": [["Sc", "6c", 0, 0, 0.1211], ["Sc", "6c", 0, 0, 0.3715], ["Co", "3a", 0, 0, 0], ["Rh", "6c", 0, 0, 0.2503], ["Au", "3b", 0, 0, 0.5]], "relaxed_in": "r²SCAN", "starting_structure": "a calculated one from the Alexandria database"}, "ground_state": {"method": "r²SCAN", "program": "dft", "energy_above_hull_meV_per_atom": 56, "magnetic_order": "antiferromagnetic", "kind_of_order_is_decided_in_this_method": false}, "notes_on_the_results": {"notes": ["In the calculated order, spins are parallel out to 4.60 Å, and opposed in all of the Co–Co pairs at 7.95 Å and in none at 7.96 Å. The real crystal's pattern can be another.", "It isn't an altermagnet, since a translation takes one spin's atoms to the other's, which makes the two spins' bands the same at every k-point. None of the orders that were searched is one.", "The remaining notes are on the crystal's structure and ground state.", "The magnetic order is undecided, since the lowest states are too close to rank with confidence."]}}